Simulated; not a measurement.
{"formula": "CaMg14VO16", "space_group": "Pmmm", "property": "electric field gradients and quadrupole couplings", "method": {"name": "r²SCAN+U (U = 1 eV on V)", "program": "dft", "known_error": "In our tests on 74 crystals, none a known magnet or with a U, 83 quadrupole couplings lay typically 10% from the measured ones, but small ones can be far off, and in four salts with nearly degenerate d orbitals Fe's Mössbauer splittings were mostly 1.6 to 3 times too large."}, "notes": ["The gradients are for atoms at rest. Vzz is the tensor's principal value of largest size. A coupling is the size of eQVzz/h, for the isotope's tabulated quadrupole moment Q (Stone, IAEA, INDC(NDS)-0833, 2021). A site's number counts its element's sites in the structure's order.", "The gradients are those of the magnetic state, whose order, uneven filling of the orbitals or slight distortion can give a site a gradient or an asymmetry that the structure's symmetry forbids. Where it makes a site's atoms differ, the largest is given. An NQR line leaves out the hyperfine field of that order, which would split it.", "The remaining notes are on the crystal's structure and ground state.", "In our tests on oxides, the gap in r²SCAN with a U missed measured ones by 0.5 eV on average, and was about as often too wide as too narrow.", "r²SCAN+U can choose the wrong magnetic order, or give one to a crystal that really has none."], "caution": "Some of these results are doubtful; see the notes after them.", "values": {"sites": {"Ca": {"Vzz_1e21_V_per_m2": -3.69, "asymmetry": 0.39, "isotope": "43Ca", "quadrupole_coupling_size_MHz": 3.64, "highest_NQR_line_MHz": 0.768}, "Mg1": {"Vzz_1e21_V_per_m2": -2.11, "asymmetry": 0.16, "isotope": "25Mg", "quadrupole_coupling_size_MHz": 10.1, "highest_NQR_line_MHz": 3.03}, "Mg2": {"Vzz_1e21_V_per_m2": -0.49, "asymmetry": 0.88, "isotope": "25Mg", "quadrupole_coupling_size_MHz": 2.35, "highest_NQR_line_MHz": 0.634}, "Mg3": {"Vzz_1e21_V_per_m2": -0.22, "asymmetry": 0.33, "isotope": "25Mg", "quadrupole_coupling_size_MHz": 1.06, "highest_NQR_line_MHz": 0.31}, "Mg4": {"Vzz_1e21_V_per_m2": 0.12, "asymmetry": 0.73, "isotope": "25Mg", "quadrupole_coupling_size_MHz": 0.577, "highest_NQR_line_MHz": 0.16}, "Mg5": {"Vzz_1e21_V_per_m2": -0.175, "asymmetry": 0.42, "isotope": "25Mg", "quadrupole_coupling_size_MHz": 0.843, "highest_NQR_line_MHz": 0.245}, "Mg6": {"Vzz_1e21_V_per_m2": -0.062, "asymmetry": 0.73, "isotope": "25Mg", "quadrupole_coupling_size_MHz": 0.298, "highest_NQR_line_MHz": 0.082}, "Mg7": {"Vzz_1e21_V_per_m2": -0.198, "asymmetry": 0.01, "isotope": "25Mg", "quadrupole_coupling_size_MHz": 0.954, "highest_NQR_line_MHz": 0.286}, "V": {"Vzz_1e21_V_per_m2": -4.04, "asymmetry": 0.32, "Vzz_axis": "along c (towards a neighbouring O)", "isotope": "51V", "quadrupole_coupling_size_MHz": 5.08, "highest_NQR_line_MHz": 1.08}, "O1": {"Vzz_1e21_V_per_m2": -6.11, "asymmetry": 0.04, "isotope": "17O", "quadrupole_coupling_size_MHz": 3.78, "highest_NQR_line_MHz": 1.13}, "O2": {"Vzz_1e21_V_per_m2": 1.59, "asymmetry": 0.43, "isotope": "17O", "quadrupole_coupling_size_MHz": 0.984, "highest_NQR_line_MHz": 0.285}, "O3": {"Vzz_1e21_V_per_m2": 0.83, "asymmetry": 0.09, "isotope": "17O", "quadrupole_coupling_size_MHz": 0.513, "highest_NQR_line_MHz": 0.154}, "O4": {"Vzz_1e21_V_per_m2": 0.22, "asymmetry": 0.9, "isotope": "17O", "quadrupole_coupling_size_MHz": 0.134, "highest_NQR_line_MHz": 0.036}, "O5": {"Vzz_1e21_V_per_m2": -2.75, "asymmetry": 0.12, "isotope": "17O", "quadrupole_coupling_size_MHz": 1.7, "highest_NQR_line_MHz": 0.51}, "O6": {"Vzz_1e21_V_per_m2": 0.67, "asymmetry": 0.49, "isotope": "17O", "quadrupole_coupling_size_MHz": 0.413, "highest_NQR_line_MHz": 0.119}, "O7": {"Vzz_1e21_V_per_m2": -1.79, "asymmetry": 0.27, "isotope": "17O", "quadrupole_coupling_size_MHz": 1.11, "highest_NQR_line_MHz": 0.329}, "O8": {"Vzz_1e21_V_per_m2": 0.54, "asymmetry": 0.32, "isotope": "17O", "quadrupole_coupling_size_MHz": 0.332, "highest_NQR_line_MHz": 0.098}, "O9": {"Vzz_1e21_V_per_m2": -0.086, "asymmetry": 0.38, "isotope": "17O", "quadrupole_coupling_size_MHz": 0.053, "highest_NQR_line_MHz": 0.015}}}, "structure": {"cell": {"a": 4.274, "b": 8.497, "c": 8.538}, "sites": [["Ca", "1a", 0, 0, 0], ["Mg", "1e", 0, 0.5, 0], ["Mg", "1g", 0, 0.5, 0.5], ["Mg", "2o", 0.5, 0.2557, 0], ["Mg", "2p", 0.5, 0.2513, 0.5], ["Mg", "2s", 0.5, 0, 0.2545], ["Mg", "2t", 0.5, 0.5, 0.2508], ["Mg", "4u", 0, 0.2535, 0.2527], ["V", "1c", 0, 0, 0.5], ["O", "1b", 0.5, 0, 0], ["O", "1d", 0.5, 0, 0.5], ["O", "1f", 0.5, 0.5, 0], ["O", "1h", 0.5, 0.5, 0.5], ["O", "2m", 0, 0.2643, 0], ["O", "2n", 0, 0.256, 0.5], ["O", "2q", 0, 0, 0.2579], ["O", "2r", 0, 0.5, 0.2524], ["O", "4v", 0.5, 0.2498, 0.2505]], "relaxed_in": "r²SCAN+U (U = 1 eV on V)", "starting_structure": "a calculated one from the Materials Project"}, "ground_state": {"method": "r²SCAN+U", "program": "dft", "energy_above_hull_meV_per_atom": 46, "magnetic_order": "antiferromagnetic"}, "notes_on_the_results": {"notes": ["By Löwdin's projections, V's d orbitals hold 3.72 electrons, and dxy + dx²−y² − (dxz + dyz)/2 − dz² is −0.05, with z along the axis of Vzz. These counts move charge from anions to cations, so they compare only between sites with like neighbours, and to about 0.03 electron. A positive imbalance makes Vzz more positive, but uneven p orbitals, which aren't counted, often outweigh it.", "Where the asymmetry is near 1, Vzz's sign and axis say little.", "The remaining notes are on the crystal's structure and ground state.", "The lowest calculated mixture of competing phases rests on the fitted energy of V, with which that metal's compounds are usually off by 0.1 eV for each of its atoms, and seldom by over 0.3. Alloys and other metal-rich compounds of V are left out in r²SCAN+U, and one of them might lower the mixture."]}, "run_times": {"this_property": ["r²SCAN+U single point with electric field gradients (64 atoms, 72 k-points, spin-polarised): 82 s on 16 vCPUs (Intel Xeon).", "r²SCAN+U single point (64 atoms, 72 k-points, spin-polarised): 84 s on 16 vCPUs (Intel Xeon).", "Together these used 44 vCPU-minutes."]}}